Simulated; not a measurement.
{"formula": "KHg2F6", "space_group": "C2/m", "property": "electric field gradients and quadrupole couplings", "method": {"name": "r²SCAN+rVV10", "program": "dft", "known_error": "These runs use's own PAW data, which differ from the ground state's."}, "notes": ["The gradients are for atoms at rest. Vzz is the tensor's principal value of largest size. A coupling is the size of eQVzz/h, for the isotope's tabulated quadrupole moment Q (Stone, IAEA, INDC(NDS)-0833, 2021). A site's number counts its element's sites in the structure's order.", "Spin–orbit coupling is left out, which can move the gradients at and beside Hg. In our tests it moved some heavy elements' by next to nothing, and Bi's in Bi₂Se₃ by over half.", "We haven't compared a gradient at Hg with measurement, so the known error doesn't cover it."], "caution": "Some of these results are doubtful; see the notes after them.", "values": {"sites": {"K": {"Vzz_1e21_V_per_m2": 1.99, "asymmetry": 0.42, "isotope": "39K", "quadrupole_coupling_size_MHz": 2.9, "highest_NQR_line_MHz": 1.49}, "Hg": {"Vzz_1e21_V_per_m2": -25.4, "asymmetry": 0.58, "Vzz_axis": "towards a neighbouring F", "isotope": "201Hg", "quadrupole_coupling_size_MHz": 238, "highest_NQR_line_MHz": 125}, "F1": {"Vzz_1e21_V_per_m2": 15.6, "asymmetry": 0.28}, "F2": {"Vzz_1e21_V_per_m2": 19.0, "asymmetry": 0.19}, "F3": {"Vzz_1e21_V_per_m2": 19.1, "asymmetry": 0.01}}}, "structure": {"cell": {"a": 11.044, "b": 4.424, "c": 7.947, "beta": 119.39}, "sites": [["K", "2a", 0, 0, 0], ["Hg", "4i", 0.1851, 0, 0.616], ["F", "4i", 0.0215, 0, 0.3398], ["F", "4i", 0.3022, 0, 0.3902], ["F", "4i", 0.3458, 0, 0.8878]], "relaxed_in": "r²SCAN+rVV10", "starting_structure": "a calculated one from the Alexandria database"}, "ground_state": {"method": "r²SCAN+rVV10", "program": "dft", "energy_above_hull_meV_per_atom": 83, "magnetic_order": "none"}, "notes_on_the_results": {"notes": ["At K, F1, F2 and F3, a coarser mesh of k-points may change the gradient by up to a quarter, or by 0.04 × 10²¹ V/m² where it is small.", "The remaining notes are on the crystal's structure and ground state.", "By the formula's charges, there are holes on its Hg or its anions, which r²SCAN+rVV10 may spread too far. So the real crystal may have moments or a gap, as most other salts with such holes do in our calculations."]}, "run_times": {"this_property": ["r²SCAN+rVV10 single point with electric field gradients (9 atoms, 2,520 k-points): 66 s on 16 vCPUs (Intel Xeon).", "r²SCAN+rVV10 single point with electric field gradients on a coarser k-mesh as a check (9 atoms, 1,176 k-points): 40 s on 4 vCPUs (Intel Xeon).", "Together these used 20 vCPU-minutes."]}}